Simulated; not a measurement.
{"formula": "Bi3AlS6", "space_group": "Cmc2_1", "property": "spin–orbit splittings at the band edges", "method": {"name": "r²SCAN with spin–orbit coupling", "program": "dft", "known_error": "In our tests on 11 semiconductors with no atom heavier than tellurium, r²SCAN's split-off energies were typically 5% under the measured ones (in Carrier and Wei, arXiv:cond-mat/0403409), while its gaps are usually too narrow, and its spin splittings have had only one test against measurement (Sakano et al., arXiv:1205.3005)."}, "notes": ["The bands, and so the gap, were made self-consistent with spin–orbit coupling, with no atom moved.", "Coordinates of k are in the reciprocal axes of the conventional cell.", "The remaining notes are on the crystal's structure and ground state.", "Without spin–orbit coupling, the gap in r²SCAN+rVV10 of a compound of Pb, Bi or Po can be far wider than the real one, as it is in PbTe and Bi₂Te₃.", "With spin–orbit coupling a gap in r²SCAN+rVV10 is usually too narrow, so it needn't be nearer the real one than the gap without."], "values": {"r²SCAN_gap_without_the_coupling_eV": 1.84, "r²SCAN_gap_with_the_coupling_eV": 1.26, "valence_top_at": "near k = (0.5, 0.5, 0.46)", "conduction_bottom_at": "near k = (0.52, 0, 0.19)", "valence_spin_splitting_meV": 17, "valence_spin_splitting_coefficient_α_eV_Å": 0.21, "conduction_spin_splitting_meV": 610}, "structure": {"cell": {"a": 10.965, "b": 13.591, "c": 6.534}, "sites": [["Bi", "4a", 0, 0.1032, 0], ["Bi", "8b", 0.1858, 0.396, 0.0675], ["Al", "4a", 0, 0.3018, 0.6145], ["S", "4a", 0, 0.2801, 0.2763], ["S", "4a", 0, 0.454, 0.7527], ["S", "8b", 0.1609, 0.027, 0.2866], ["S", "8b", 0.163, 0.2357, 0.7781]], "relaxed_in": "r²SCAN+rVV10", "starting_structure": "a calculated one from the Alexandria database"}, "ground_state": {"method": "r²SCAN+rVV10", "program": "dft", "energy_above_hull_meV_per_atom": 36, "magnetic_order": "none"}, "notes_on_the_results": {"notes": ["Without the coupling, neither edge is a threefold level that lies clear of the other bands, so no split-off energy is given.", "Spins at the valence edge: the band's two branches lie 17 meV apart. The edge lies 0.040 Å⁻¹ from the zone-boundary point k = (0.5, 0.5, 0.5), where time reversal makes them meet, and 3.9 meV higher than the band there. Near that point they part by 2αk, with a linear coefficient α of 0.21 eV Å along [0 0 1] and next to nothing across it. The spins keep mostly to one axis, along [0 0 1]. Their component along it makes up 100% of their squared length, with each direction of k weighted by its splitting squared. Rashba's pattern makes up 0% of the spins' squared length, with the same weights.", "Spins at the conduction edge: the next level's spin isn't opposed to the edge's. The edge and the nearest level with an opposed spin lie 608 meV apart, with their spins along [0 1 0]. The edge is a valley away from the k-points at which time reversal makes them meet, so it has no linear coefficient. Of such points the band comes nearest to the edge at the zone-boundary point k = (0, 1, 0), 250 meV higher, near which its branches part by 2αk, with α of 1.27 eV Å along [1 0 0] and next to nothing across it."]}, "run_times": {"this_property": ["r²SCAN single point, 2 runs (20 atoms): 18 s (24 k-points) and 38 s (90 k-points) on 4 vCPUs (AMD EPYC).", "r²SCAN single point with band energies, 2 runs (20 atoms, 24 k-points): 17 s (bands at 42 k-points) and 21 s (bands at 50 k-points) on 16 vCPUs (AMD EPYC).", "r²SCAN single point with band energies (20 atoms, 24 k-points, bands at 7 k-points): 20 s on 4 vCPUs (AMD EPYC).", "r²SCAN+SOC single point with band energies (20 atoms, 24 k-points, with a search for the band edges over many further k-points): 89 s on 16 vCPUs (AMD EPYC).", "Together these used 39 vCPU-minutes."]}}